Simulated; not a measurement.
{"formula": "Sr3V2S8", "space_group": "R-3m", "property": "band gap under pressure", "method": {"name": "r²SCAN, from cells of slightly less and more volume with the shape and atoms relaxed, at 0 K", "program": "dft", "known_error": "In our tests of r²SCAN on nine mostly stiff crystals without moments, the gap's dE/d ln V was on average 1.0 eV from the measured one and its dE/dP 7 meV per GPa, though a soft crystal's error per GPa can be many times that."}, "notes": ["The remaining notes are on the crystal's structure and ground state.", "The gap in r²SCAN is typically 20 to 30% too narrow, by our tests."], "values": {"gap_slope_with_pressure_meV_per_GPa": -25.2, "gap_slope_with_log_volume_eV": 1.09, "least_direct_gap_slope_with_log_volume_eV": 1.31, "hydrostatic_bulk_modulus_GPa": 43.4}, "structure": {"cell": {"a": 6.613, "c": 25.103}, "sites": [["Sr", "3a", 0, 0, 0], ["Sr", "6c", 0, 0, 0.2068], ["V", "6c", 0, 0, 0.4062], ["S", "6c", 0, 0, 0.3218], ["S", "18h", 0.1597, 0.8403, 0.1039]], "relaxed_in": "r²SCAN", "starting_structure": "a calculated one from the Open Quantum Materials Database"}, "ground_state": {"method": "r²SCAN", "program": "dft", "energy_above_hull_meV_per_atom": 51, "band_gap_eV": 1.22, "magnetic_order": "none"}, "notes_on_the_results": {"notes": ["With 2% less and more volume (steps of 0.02 in ln V), and the shape and atoms relaxed, the pressure changes by +0.91 and −0.83 GPa, which is a bulk modulus of 43.4 GPa. Each 1% of volume changes a by 0.43% and c by 0.15%.", "The r²SCAN gap changes by −22 meV when squeezed and by +22 meV when stretched, so dE/d ln V is 1.09 eV and dE/dP is −25.2 meV per GPa.", "The least direct gap changes by −27 meV when squeezed and by +26 meV when stretched, so its dE/d ln V is 1.31 eV and its dE/dP is −30.1 meV per GPa."]}, "run_times": {"this_property": ["r²SCAN relaxation in a fixed cell, 5 runs (13 atoms, 196 k-points): from 9 s (2 steps) to 17 s (6 steps) on 16 vCPUs, summing to 58 s.", "r²SCAN single point with band energies, 3 runs (13 atoms, 36 k-points, bands at 28 k-points): 16 s each on 4 vCPUs (Intel Xeon), summing to 48 s.", "Together these used 19 vCPU-minutes."]}}